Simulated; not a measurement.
{"formula": "LaMnAsO", "space_group": "P4/nmm", "property": "Raman spectrum", "method": {"name": "harmonic modes at Γ, from force constants by displacements in r²SCAN, and Raman tensors by perturbation theory in PBEsol, with Placzek's formula for a powder's areas at 532 nm and 300 K, off resonance", "program": "The DFT code, with our own scripts for the modes, their symmetries and their areas", "known_error": "In our tests on 11 magnets with a gap, ten of them with a U, half of 62 measured Raman lines were met within 1.2%, and nine in ten within 3.8%."}, "notes": ["Strongest means of largest area. Widths aren't calculated, and a narrow line may stand taller.", "At third order the DFT code takes a magnet only in a GGA without a U, whose gap is usually far too narrow, and the response may then be several times too large. So the lines' areas, the permittivity and any longitudinal frequency are unsettled, and nothing that rests on them counts as a value.", "Only a few kinds of bond are examined in naming a mode's motion, so it may also stretch others.", "Scattering by magnons is left out.", "The remaining notes are on the crystal's structure and ground state.", "r²SCAN can choose the wrong magnetic order, or give one to a crystal that really has none."], "caution": "Some of these results are doubtful; see the notes after them.", "values": {"lines_allowed_by_symmetry": 8, "strongest_line_cm-1": null, "strongest_line_percent_of_area": null, "strongest_line_efficiency_1e-9_per_cm_per_sr": null, "total_efficiency_1e-9_per_cm_per_sr": null, "lines": [{"frequency_cm-1": 112, "symmetry": "Eg", "area_percent_of_strongest": null, "kinetic_energy_and_motion": "As 50%, La 34%, Mn 17%"}, {"frequency_cm-1": 123, "symmetry": "Eg", "area_percent_of_strongest": null, "kinetic_energy_and_motion": "La 66%, As 23%"}, {"frequency_cm-1": 167, "symmetry": "B1g", "area_percent_of_strongest": null, "kinetic_energy_and_motion": "Mn 100%; stretches Mn–As"}, {"frequency_cm-1": 170, "symmetry": "A1g", "area_percent_of_strongest": null, "kinetic_energy_and_motion": "As 68%, La 32%"}, {"frequency_cm-1": 197, "symmetry": "A1g", "area_percent_of_strongest": null, "kinetic_energy_and_motion": "La 68%, As 32%"}, {"frequency_cm-1": 226, "symmetry": "Eg", "area_percent_of_strongest": null, "kinetic_energy_and_motion": "Mn 73%, As 27%; stretches Mn–As"}, {"frequency_cm-1": 299, "symmetry": "B1g", "area_percent_of_strongest": null, "kinetic_energy_and_motion": "O 100%; stretches La–O"}, {"frequency_cm-1": 419, "symmetry": "Eg", "area_percent_of_strongest": null, "kinetic_energy_and_motion": "O 100%; stretches La–O"}], "optical_modes_by_where_symmetry_allows_them": {"Raman": "2A1g + 2B1g + 4Eg", "infrared": "3A2u + 3Eu"}, "mean_electronic_permittivity_in_PBEsol": null}, "structure": {"origin_choice": 2, "cell": {"a": 4.118, "c": 9.075}, "sites": [["La", "2c", 0.25, 0.25, 0.3675], ["Mn", "2a", 0.75, 0.25, 0], ["As", "2c", 0.25, 0.25, 0.835], ["O", "2b", 0.75, 0.25, 0.5]], "relaxed_in": "r²SCAN", "starting_structure": "a calculated one from the Open Quantum Materials Database"}, "ground_state": {"method": "r²SCAN", "program": "dft", "energy_above_hull_meV_per_atom": 0, "magnetic_order": "antiferromagnetic"}, "notes_on_the_results": {"notes": ["By the unsettled areas, the line of largest area, at 170 cm⁻¹ and of symmetry A1g, has an efficiency of 3291 × 10⁻⁹ per cm and steradian, and 62% of the area of all the lines. Together, they have 5301 × 10⁻⁹ per cm and steradian.", "In the vibration at 170 cm⁻¹, with the largest move of an atom taken as 0.1 Å, the first-order changes of length include +0.03 Å for La–O (2.38 Å long), −0.06 Å for Mn–As (2.55 Å long) and +0.03 Å for La–As (3.44 Å long).", "The Raman tensors hadn't quite settled with the k-points and the real-space grids. The DFT code bounds their error by 19% of the largest entry, and a strength goes as their square.", "With a least direct gap of only 0.58 eV in PBEsol, the Raman strengths are rough, and in our test a gap of 1.2 eV gave ZnO the wrong strongest line. They grow fast as a gap narrows, so any error in the gap shows in them, and a laser of 2.33 eV that is near the real gap, or above it, gives other strengths, by resonance.", "A separate calculation of its harmonic spectrum, by frozen waves, found no imaginary mode at its own wavevectors.", "The remaining notes are on the crystal's structure and ground state.", "Without a U, the gap in r²SCAN of a compound with moments on an open d shell can be several times too narrow."]}, "run_times": {"this_property": ["r²SCAN finite-difference Γ-point phonons with their ground state (8 atoms, 144 k-points, spin-polarised): 2.2 min on 16 vCPUs (AMD EPYC).", "PBEsol single point, 2 runs (8 atoms, spin-polarised): 9 s (64 k-points) and 19 s (256 k-points) on 4 vCPUs (AMD EPYC).", "PBEsol DFPT Raman tensors and χ⁽²⁾ with their ground state, 2 runs (8 atoms, 1,536-point non-uniform k-mesh for the field's response in a reduced basis, spin-polarised): 31 min (108 k-points) and 38 min (256 k-points) on 16 vCPUs (AMD EPYC).", "PBEsol single point with band energies, 2 runs (8 atoms, 256 k-points, spin-polarised): 19 s (bands at 30 k-points) and 35 s (bands at 102 k-points) on 4 vCPUs (AMD EPYC).", "Together these used 19 vCPU-hours."]}}